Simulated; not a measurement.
{"formula": "Ag2BiAuCl6", "space_group": "P1", "property": "Bader charges", "method": {"name": "r²SCAN+rVV10, with Bader's analysis of the density", "program": "our DFT code", "known_error": "In our tests on over 100 crystals, our DFT code's and VASP's mean charges of an element differed by 0.01 e in the median, and by about 0.3 e at most, in perchlorates, where our DFT code's match a calculation with all the electrons."}, "notes": ["Sites are numbered by element in the order of the structure's list, and are given only where an element's atoms differ by 0.05 e or more.", "A Bader charge is not an oxidation state: in a salt it's usually smaller, and in an alloy it also counts how the atoms share the space.", "Our own script averages the atoms' charges, and gives any maximum of the density on a bond between two like atoms of a non-metal or metalloid to those atoms.", "The values leave out spin–orbit coupling.", "The remaining notes are on the crystal's structure and ground state.", "r²SCAN+rVV10 puts Cu's and Ag's filled d levels too high, so such a compound's gap is typically 1 to 2 eV too narrow, and can close.", "With spin–orbit coupling a gap in r²SCAN+rVV10 is usually too narrow, so it needn't be nearer the real one than the gap without."], "caution": "The crystal's structure or ground state is in some doubt; see the notes after the results.", "values": {"mean_charges_e": {"Ag": 0.6, "Bi": 1.74, "Au": 0.36, "Cl": -0.55}, "charges_of_unlike_sites_e": {"Cl1": -0.58, "Cl2": -0.6, "Cl3": -0.47, "Cl4": -0.47, "Cl5": -0.59, "Cl6": -0.59}, "mean_basin_volumes_Å3": {"Ag": 20.2, "Bi": 20.3, "Au": 26.2, "Cl": 29.5}}, "structure": {"cell": {"a": 6.761, "b": 7.157, "c": 7.021, "alpha": 105.54, "beta": 116.04, "gamma": 104.48}, "sites": [["Ag", "1a", 0, 0, 0], ["Ag", "1a", 0.2844, 0.5848, 0.8992], ["Bi", "1a", 0.959, 0.5077, 0.2731], ["Au", "1a", 0.4627, 0.0032, 0.2731], ["Cl", "1a", -0.0546, 0.2979, 0.8751], ["Cl", "1a", 0.1716, 0.2883, 0.4658], ["Cl", "1a", 0.4225, 0.8197, 0.4865], ["Cl", "1a", 0.4977, 0.1837, 0.0546], ["Cl", "1a", 0.7294, 0.7312, 0.0602], ["Cl", "1a", 0.9376, 0.6859, 0.6438]], "relaxed_in": "r²SCAN+rVV10", "starting_structure": "a calculated one from the Alexandria database"}, "ground_state": {"method": "r²SCAN+rVV10", "program": "our DFT code", "energy_above_hull_meV_per_atom": 55, "magnetic_order": "none"}, "notes_on_the_results": {"notes": ["The remaining notes are on the crystal's structure and ground state.", "The crystal's relaxation moved far from the starting structure."]}, "run_times": {"this_property": ["Our DFT code, r²SCAN+rVV10 single point with Bader charges (10 atoms, 150 k-points): 38 s on 16 vCPUs (Intel Xeon)."]}}